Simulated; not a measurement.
{"formula": "BaCoSn3", "space_group": "I4mm", "property": "magnetic ground state among collinear orders", "method": {"name": "r²SCAN", "program": "dft", "known_error": "On metals of V to Ni other than oxides and halides in our tests, it told rightly whether a magnet has a net moment or is an antiferromagnet in 82 of 96, made strong magnets' net moments 14% too large on average, and gave moments to 13 of 22 that have no magnetic order. Its competing phases and elements may have used any of our builds. Put on one zero, their energies agreed within 0.13 meV per atom in nine of ten, but about one magnetic run in fifty ended in another state."}, "notes": ["The moments are spins alone, and a site's is that within a sphere whose radius is about 0.4 of its atom's shortest bond.", "The values with spin–orbit coupling rest on a further run, with no atom moved and the spins started along c. All the others leave it out.", "r²SCAN puts the magnetic metals Cr, Fe and Co too low in energy beside many of their compounds, so one that has been made can seem unstable, most of all where that element is among its competing phases. r²SCAN puts grey tin, the reference for Sn, about 0.1 eV per atom too far below white tin, the metal (against the real difference in Mehl et al., arXiv:2010.07168). So a metal's formation energy can be about 0.1 eV too high for each Sn atom, as our fit to measured intermetallics also finds, with a wide scatter. That changes its energy above the hull only where elemental Sn is a competing phase.", "Plain r²SCAN's moments in the antiferromagnetic metals that we tested were about right where the measured ones are large, but 1 to 2 μB too high where those are about 2 μB or less. Plain r²SCAN also gives moments, small or large, to many metals that have no magnetic order."], "caution": "Some of these results are doubtful; see the notes after them.", "structure": {"cell": {"a": 4.813, "c": 10.979}, "sites": [["Ba", "2a", 0, 0, 0], ["Co", "2a", 0, 0, 0.3383], ["Sn", "2a", 0, 0, 0.5657], ["Sn", "4b", 0, 0.5, 0.2518]], "relaxed_in": "r²SCAN", "starting_structure": "a calculated one from the Alexandria database"}, "values": {"magnetic_order": "antiferromagnetic", "kind_of_order_is_decided_in_this_method": true, "net_moment_μB_per_formula_unit": 0.0, "site_moments_μB": {"Co": [0.74, -0.74]}, "with_spin_orbit": {"sizes_of_spin_moments_μB": {"Co": 0.75}}, "without_it_on_the_same_k_points": {"sizes_of_spin_moments_μB": {"Co": 0.76}}, "list_of_orders": [{"order": "the ground state's order (spins opposed in all of the Co–Co pairs at 4.80 Å)", "energy_meV_per_magnetic_atom": -5.1}, {"order": "no moments", "energy_meV_per_magnetic_atom": 0}]}, "ground_state": {"method": "r²SCAN", "program": "dft", "energy_above_hull_meV_per_atom": 85}, "notes_on_the_results": {"notes": ["By their coarse meshes of k-points, the list's energies can be several meV off.", "Spins are opposed in all of the Co–Co pairs at 4.81 Å and in half at 6.46 Å. The spins form alternating (110) layers, 3.4 Å apart. Only some starts reach its moments, and DFT often gives such a metal moments that the real one lacks, so this one's may not be real.", "This is the lowest state found from seven collinear starts. The list's distances and energies, per Co, are from rougher runs with fewer k-points, on the structure relaxed from parallel spins. With the two compared states relaxed and with the full k-points, this state lies 4.7 meV per Co below the state without moments."]}}